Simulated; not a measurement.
{"formula": "Zn4GaAl", "space_group": "Pmmm", "property": "orbital make-up of the electronic states", "method": {"name": "r²SCAN, with Löwdin's projections of the states", "program": "our DFT code", "known_error": "In our tests on 61 crystals, our DFT code and VASP agreed within 0.05 eV on a centre and 1 point on a share nine times in ten, but another choice of orbitals often changes a share by 10 to 60% of itself, and typically moves a centre by 0.1 eV, or by 0.3 for an early metal's d and 0.7 for a metal's p."}, "notes": ["Our DFT code projects the states on free atoms' orbitals, made orthogonal by Löwdin's method, and our own script averages over energy, so counts and shares are approximate.", "A shell's centre is the mean energy of the middle 80% of its filled states, over all its element's atoms, and its marks are the means around their 10% and 90% points. Its count includes its share of the bonds, so a formally empty shell has one too.", "In our tests against measurement (in arXiv:1505.05245 and arXiv:2007.11150), r²SCAN put the d states of Zn and Cd 1.6 to 3.2 eV too high.", "Energies are from the Fermi level, and states are counted down to −17 eV. A shell may have gaps between its marks, so its centre is a mean and needn't be a level. Weight in a distant band can pull a mark far out, and the centre too.", "Densities of states are of both spins, and are converged to about 5%, except beside narrow peaks and in dips. Those at the Fermi level are averaged over about 0.1 eV, so beside a steep edge they take in its tail."], "caution": "Some of these results are doubtful; see the notes after them.", "structure": {"cell": {"a": 2.874, "b": 3.912, "c": 8.104}, "sites": [["Zn", "2q", 0, 0, 0.3339], ["Zn", "2t", 0.5, 0.5, 0.1684], ["Ga", "1a", 0, 0, 0], ["Al", "1h", 0.5, 0.5, 0.5]], "relaxed_in": "r²SCAN", "starting_structure": "a calculated one from the Alexandria database"}, "values": {"filled_shells": {"Zn 3d": {"electrons_per_atom": 10.0, "centre_eV": -7.93, "lower_mark_eV": -8.4, "upper_mark_eV": -7.4}, "Ga 4s": {"electrons_per_atom": 1.5, "centre_eV": -6.45, "lower_mark_eV": -10.4, "upper_mark_eV": -1.5}, "Ga 4p": {"electrons_per_atom": 3.0, "centre_eV": -4.23, "lower_mark_eV": -8.8, "upper_mark_eV": -0.8}, "Al 3p": {"electrons_per_atom": 3.1, "centre_eV": -4.35, "lower_mark_eV": -8.7, "upper_mark_eV": -0.9}}, "states_at_the_fermi_level_per_eV_per_atom": 0.27, "mean_states_per_eV_per_atom_in_ranges_from_the_fermi_level": {"−1.5 to 0 eV": 0.29, "−0.3 to 0 eV": 0.28, "0 to 0.3 eV": 0.28, "0 to 1.5 eV": 0.3}, "shares_at_the_fermi_level_percent": {"Ga 4p": 20, "Al 3p": 19, "Ga 4s": 5, "Zn 3d": 3, "the rest": 53}, "states_at_the_fermi_level_per_eV_per_atom_of_its_element": {"Zn 3d": 0.011, "Ga 4s": 0.074, "Ga 4p": 0.33, "Al 3p": 0.32}}, "ground_state": {"method": "r²SCAN", "program": "our DFT code", "energy_above_hull_meV_per_atom": 54, "magnetic_order": "none"}, "notes_on_the_results": {"notes": ["Within 1.5 eV of the Fermi level the density of states, per eV and atom and averaged over about 0.1 eV, is highest (0.34) at +1.40 eV. Within 1.5 eV of the Fermi level it is lowest (0.27) at the Fermi level.", "The rest of the states lies in shells that aren't named, such as most elements' outer s, or in no orbital, as between the atoms. At the Fermi level it is so large that the named shells are a poor description. Most metals' empty p shells aren't projected on, so their neighbours' counts and shares take in part of that weight."]}, "run_times": {"this_property": ["Our DFT code, r²SCAN single point with density of states (6 atoms, 540 k-points, 3,128-point k-mesh for the density of states): 14 s on 16 vCPUs (AMD EPYC)."]}}